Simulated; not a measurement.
{"formula": "Y4Mg3", "space_group": "P6/mmm", "property": "optical response and colour of a metal", "method": {"name": "r²SCAN", "program": "dft", "known_error": "In our tests on 21 metals, its reflectance near 633 nm missed the measured one by 4 percentage points in the median, but by 19 to 28 in copper, TiN and AuAl₂, and in an earlier test by 38 in VN."}, "notes": ["The spectrum is that of independent particles, without local fields or spin–orbit coupling. The free electrons' damping isn't calculated, but taken as 0.1 eV. The transitions between bands are smeared by 0.1 eV, and their lifetimes, which would smooth peaks and dips, are left out.", "A reflectance is a flat surface's at normal incidence, and the colour is that of its mirror reflection in daylight. They and ε are means over polarisations. The film is free-standing and has that mean ε, and the sunlight is AM1.5G. The sphere is far smaller than the wavelength, and a value for a range is a mean over photon energy.", "The lowest plasmon is taken as the first energy at which ε₁ rises through zero with an ε₂ under 2, or under 5 if that zero is sharp. The strongest peak of energy loss can lie far higher. Over 8 eV ε₁ often grazes zero, so the plasmon can be many eV wide, and another zero could have counted. Its energy hasn't been tested against measurement."], "caution": "The crystal's structure or ground state is in some doubt; see the notes after the results.", "values": {"unscreened_plasma_energy_of_free_electrons_eV": 3.64, "least_unscreened_plasma_energy_over_polarisations_eV": 2.94, "polarisation_of_plasmon_and_onset": "across c", "lowest_plasmon_eV": 11.58, "interband_onset_eV": null, "reflectance_percent": {"450 nm": 61, "550 nm": 65, "633 nm": 61, "650 nm": 61}, "permittivity_at_633_nm": {"ε1": -7.4, "ε2": 16}, "interband_ε2": {"0.5 eV": 86, "0.75 eV": 42, "1 eV": 15, "1.25 eV": 17, "1.5 eV": 20, "2 eV": 15, "3 eV": 4.4, "5 eV": 6.1}, "plasmonic_quality_−ε1/ε2_at_633_nm": 0.47, "colour_CIELAB": {"L*": 84, "a*": -3, "b*": 3, "C*": 4}, "sunlight_absorbed_by_an_opaque_piece_percent": 36, "daylight_through_a_10_nm_film_percent": 32, "width_of_hyperbolic_range_eV": 0.0, "absorption_of_a_small_sphere_in_water_um2_per_um3": {"400 to 700 nm": 33, "700 to 1350 nm": 6.8}, "mean_interband_ε2_from_800_to_2500_nm": 30}, "structure": {"cell": {"a": 6.068, "c": 6.358}, "sites": [["Y", "2c", "1/3", "2/3", 0], ["Y", "2e", 0, 0, 0.2469], ["Mg", "3g", 0.5, 0, 0.5]], "relaxed_in": "r²SCAN", "starting_structure": "a calculated one from the Alexandria database"}, "ground_state": {"method": "r²SCAN", "program": "dft", "energy_above_hull_meV_per_atom": 100, "magnetic_order": "none"}, "notes_on_the_results": {"notes": ["The free electrons' plasma energy is 3.64 eV (3.9 across c and 2.9 along c). The plasmon is given for light polarised across c, where the crystal conducts best. That polarisation's ε₁ first rises through zero at 4.01 eV, but with an ε₂ of 4.0 that is too damped to count as a plasmon. With such a loss a zero counts only if its width is under a fifth of its energy, and this one's width is 1.83 eV. The lowest zero that is sharp, or has little loss, is the plasmon at 11.58 eV.", "Up to 8 eV, the mean ε₂ of the transitions between bands has local peaks of 22 at 1.6 eV and 6.1 at 4.5 eV. For light polarised across c, the ε₂ of the transitions between bands is already over 1 at 0.3 eV, the lowest energy that is looked at, so no onset is given. A clear window, in which it stays under 1 just above the plasmon, is looked for only where the plasmon lies under 5 eV.", "At 633 nm, depending on the polarisation, it reflects 64% across c and 56% along c, a contrast of 7 points by the unrounded values.", "Between 0.5 and 5 eV, a small sphere of it in water absorbs with its most prominent peak at 3.12 eV, where its cross-section for each volume is 79 μm² per μm³ and ε is −2.7 + 3.7i for the polarisation that absorbs most. The sphere's plasmon needs ε₁ near −3.5 and a small ε₂.", "From 4.02 eV to 4.62 eV, ε₁ is negative for one polarisation and positive for another, and that is the widest of several such stretches. But to count as hyperbolic it has to be larger in size than ε₂ in both, and no such range is 0.05 eV wide. Within that stretch it comes nearest at 4.34 eV, where ε is 1.6 + 5.5i across c and −1.9 + 6.7i along c.", "The remaining notes are on the crystal's structure and ground state.", "Another structure of this formula, one from Alexandria in space group I4/mmm, lies 52 meV per atom below the crystal."]}, "run_times": {"this_property": ["r²SCAN single point with independent-particle optics (7 atoms, 7×7×7 k-mesh, 117 bands, k·p interpolation between the k-points): 24 s on 4 vCPUs (AMD EPYC)."]}}